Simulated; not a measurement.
{"formula": "LiTaO3", "space_group": "R3c", "property": "point defect", "of": {"defect": "Hf on Li's site"}, "method": {"name": "HSE06 supercell at one k-point, with the atoms relaxed from where r²SCAN left them after a search in PBEsol, and corrected for its size, with r²SCAN's changes of energy in a larger supercell of 190 atoms", "program": "VASP 6.6.1, with our DFT code for the band gap and the permittivities, and pydefect 0.10.1 for the correction", "known_error": "Twelve levels of V to Ni in five semiconductors, none an oxide or halide, lay 0.2 eV too near the valence band on average and up to 0.75; those tests had no larger supercell, no relaxation in the hybrid and no 4d or 5d guest. This method failed a later check on impurities of many sorts, though it would have passed without the cases in Ge. It missed 11 of 52 measured levels, and we allowed at most a fifth. With each missed one put at a band edge, it was off by 17% of the gap on average, and a guess of mid-gap by 24%. That leaves out 54 more, which it hadn't settled or hadn't been run for. Of the 33 in hosts other than Ge it missed 2, and was off by 9%, against that guess's 24%."}, "notes": ["Charges from +3 to +1 were calculated, in a supercell of 80 atoms whose images lie 10.3 Å apart. There, at one mean-value k-point, away from Γ, VASP relaxed twelve defect structures with PBEsol, and then, with r²SCAN, the best at each charge that the defect held. A relaxation stops, often at its first step in the second functional, once it is predicted to gain under 4 meV more in the first or 8 meV in the second, and that gain is counted. One that runs out of steps may have up to 50 meV left. The size correction (after Kumagai and Oba) uses a static permittivity of 33 to 39 by axis.", "Where Hf has a partly filled d or f shell, its levels are less sure, since its starting structures and spins come from semilocal functionals, and a hybrid too can misplace such a shell.", "Each charge's spin was chosen at a k-point that splits degenerate levels, and in PBEsol unless another came close there, so a higher one may be the true one. Only the nearest neighbours are listed, so longer bonds may be left out.", "In such a compound of Ta, HSE06's gap may be too wide as well as too narrow, and the levels' depths err with it.", "Spin–orbit coupling is left out, though it is strong in the 5d shell of Hf, so any level or spin that involves that shell is less sure.", "The remaining notes are on the crystal's structure and ground state.", "In a wide-gap oxide of Ti, V, Nb, Ta, Mo or W, the gap in r²SCAN is typically 0 to 15% below the measured edge of absorption, by our tests.", "With spin–orbit coupling a gap in r²SCAN is usually too narrow, so it needn't be nearer the real one than the gap without."], "caution": "Some of these results are doubtful; see the notes after them.", "structure": {"cell": {"a": 5.136, "c": 13.8}, "sites": [["Li", "6a", 0, 0, 0], ["Ta", "6a", 0, 0, 0.2168], ["O", "18b", 0.0471, 0.3437, 0.2856]], "relaxed_in": "r²SCAN", "starting_structure": "a measured one from the Crystallography Open Database"}, "values": {"host_band_gap_eV": 5.41, "stable_charges": null, "transition_levels": [{"charges": "+3/+2", "above_valence_band_eV": 4.82, "below_conduction_band_eV": 0.59}, {"charges": "+2/+1", "above_valence_band_eV": null, "below_conduction_band_eV": null}, {"charges": "+1/0", "above_valence_band_eV": null, "below_conduction_band_eV": null}]}, "ground_state": {"method": "r²SCAN", "program": "our DFT code", "energy_above_hull_meV_per_atom": 0, "magnetic_order": "none"}, "notes_on_the_results": {"notes": ["VASP then relaxed the perfect cell and two of the defect's structures in HSE06, on the same lattice. The perfect cell's atoms moved by up to 0.02 Å, which gained 0.08 eV, and the defect's structures were given the same moves beforehand. The valence-band top is the perfect cell's highest level, moved by r²SCAN's step from its k-point to the true top. The gap of 5.41 eV is HSE06's by our DFT code on r²SCAN's structure, plus the 0.02 eV by which relaxing widened it at the cell's k-point. These values leave out spin–orbit coupling, which narrows the ground state's gap by 0.13 eV.", "With r²SCAN, VASP also relaxed the states that are stable or nearly so in a larger supercell, of 190 atoms whose images lie 13.7 Å apart, and corrected them likewise. That changed their energies by +0.11 eV at +3 and +0.04 eV at +2. HSE06 wasn't run in that cell, and its energies at those charges are given the same changes.", "As the Fermi level rises through the gap, the defect's charge seems to go from +3 to +2, then +1, then 0. (+3/+2) lies 4.82 eV above the valence-band top and 0.59 eV below the conduction-band bottom. (+2/+1) isn't settled: at a charge of +1, a further electron may well be held like the one before it, but this method can't show by how much. (+1/0) isn't settled: at a charge of +1, a further electron may well be held like the one before it, but this method can't show by how much. It isn't known whether the defect can turn negative.", "Counting from the valence-band top, the study from r²SCAN's energies, in HSE06's gap of 5.39 eV on r²SCAN's structure, has (+3/+2) at 4.86 eV; (+2/+1) not settled; (+1/0) not settled. That study's energy at a charge of +2 isn't plain r²SCAN's, whose self-interaction tends to spread a carrier. The trapped electron's energy is taken from its orbital, as calculated in the same structure without that carrier. Not all of that study's levels are settled.", "At a charge of +3, it has 6 O at 2.02 to 2.15 Å, where Li had 6 O at 2.05 to 2.28 Å. At a charge of +2, with one unpaired electron and 72% of the atoms' spin on six Ta, it has 6 O at 2.01 to 2.15 Å, where Li had 6 O at 2.05 to 2.28 Å.", "The defect's own relaxation in HSE06 gained 0.04 eV at +3 and 0.35 eV at +2. At a charge of +2 a carrier has a wide orbital, which in so small a cell gains up to 0.16 eV too much by exchange with itself, so it may be bound that much less. With self-interaction taken out, the study in r²SCAN traps an electron 0.52 eV from the conduction-band bottom, at a charge of +2. Methods can differ by half an eV or more on such a carrier, even on one structure.", "The following capture's numbers are only for information, and aren't settled, since a carrier has a wide orbital, which so small a cell confines. At a charge of +2 the defect can capture a hole from the valence-band top, which frees 4.82 eV. The atoms then move, by 1.4 amu^½ Å in mass-weighted distance, and give 0.39 eV to phonons, so the emission peaks at 4.43 eV. Of that relaxation, 0.27 eV is the correction for the cell's size, mostly for the ions' polarisation beyond it. The motion and its forces are only those within the cell. By the forces that set off that motion, the phonons' mean energy is 60 meV, and so the Huang–Rhys factor is 6.4. That makes the band 0.36 eV wide at half its height in the cold, and 0.40 eV at 300 K. The two states' parabolas cross 12.7 eV up, which is the classical barrier to capture without light. Any error in HSE06's gap passes into these energies.", "This defect has no settled list of stable charges in HSE06 or DD-RSH-CAM, so the functionals aren't compared on those, or on whether it has donor or acceptor levels. The one level that can be compared is (+3/+2): r²SCAN, HSE06 and DD-RSH-CAM put it 90%, 89% and 87% of the way up their gaps, and differ by 3% of the gap. Levels that aren't settled in r²SCAN, HSE06 or DD-RSH-CAM are left out of this comparison, and the functionals may differ more on those. These results aren't independent: each hybrid starts from r²SCAN's structures and spins and tries no other charge, and r²SCAN takes HSE06's band edges.", "The remaining notes are on the crystal's structure and ground state.", "Learned potentials relaxed some other structures of this formula and put them higher, and DFT didn't calculate them, so one may still be lower."]}, "run_times": {"this_property": ["Our DFT code, r²SCAN single point (10 atoms, 108 k-points): 4 s on 4 vCPUs (Intel Xeon 6975P-C).", "Our DFT code, HSE06 single point with band energies (10 atoms, 4×4×4 k-mesh, bands at 3 k-points): 14 s on 16 vCPUs (Intel Xeon).", "Our DFT code, r²SCAN single point with band energies (10 atoms, 6×6×6 k-mesh, bands at 4 k-points): 6 s on 4 vCPUs (AMD EPYC 9R45).", "Our DFT code, r²SCAN DFPT Γ-point phonons, permittivity and Born charges with their ground state (10 atoms, 108 k-points, further k-points of its own for the field's response): 42 s on 4 vCPUs (Intel Xeon Platinum 8259CL).", "pydefect, finite-size charge corrections, 27 runs: 2 to 5 s each on 4 vCPUs (AMD EPYC), summing to 69 s.", "Its runs, timed or not, include those on the perfect crystal, and the semilocal search for the defect's structures."]}}